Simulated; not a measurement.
{"formula": "Ba3W2O9", "space_group": "R-3m", "property": "band gap under pressure", "method": {"name": "r²SCAN, from cells of slightly less and more volume with the shape and atoms relaxed, at 0 K", "program": "dft", "known_error": "In our tests of r²SCAN on nine mostly stiff crystals without moments, the gap's dE/d ln V was on average 1.0 eV from the measured one and its dE/dP 7 meV per GPa, though a soft crystal's error per GPa can be many times that."}, "notes": ["The slopes leave out spin–orbit coupling, which can change them.", "The remaining notes are on the crystal's structure and ground state.", "In a wide-gap oxide of Ti, V, Nb, Ta, Mo or W, the gap in r²SCAN is typically 0 to 15% below the measured edge of absorption, by our tests."], "structure": {"cell": {"a": 5.742, "c": 20.9}, "sites": [["Ba", "3a", 0, 0, 0], ["Ba", "6c", 0, 0, 0.2122], ["W", "6c", 0, 0, 0.3944], ["O", "9e", 0.5, 0, 0], ["O", "18h", 0.1584, 0.8416, 0.5624]], "relaxed_in": "r²SCAN", "starting_structure": "a calculated one from the Open Quantum Materials Database"}, "values": {"gap_slope_with_pressure_meV_per_GPa": 15.0, "gap_slope_with_log_volume_eV": -1.62, "least_direct_gap_slope_with_log_volume_eV": -1.79, "hydrostatic_bulk_modulus_GPa": 108}, "ground_state": {"method": "r²SCAN", "program": "dft", "energy_above_hull_meV_per_atom": 0, "band_gap_eV": 3.16, "band_gap_with_spin_orbit_eV": 3.09, "magnetic_order": "none"}, "notes_on_the_results": {"notes": ["With 2% less and more volume (steps of 0.02 in ln V), and the shape and atoms relaxed, the pressure changes by +2.29 and −2.02 GPa, which is a bulk modulus of 108 GPa. Each 1% of volume changes a by 0.27% and c by 0.46%.", "The r²SCAN gap changes by +34 meV when squeezed and by −31 meV when stretched, so dE/d ln V is −1.62 eV and dE/dP is 15.0 meV per GPa.", "The least direct gap changes by +38 meV when squeezed and by −34 meV when stretched, so its dE/d ln V is −1.79 eV and its dE/dP is 16.6 meV per GPa."]}, "run_times": {"this_property": ["r²SCAN relaxation in a fixed cell, 5 runs (14 atoms, 196 k-points): from 8 s (3 steps) to 12 s (5 steps) on 16 vCPUs (AMD EPYC), summing to 50 s.", "r²SCAN single point with band energies, 3 runs (14 atoms, 4×4×4 k-mesh, bands at 28 k-points): 6 to 11 s each on 4 vCPUs (AMD EPYC), summing to 24 s.", "Together these used 15 vCPU-minutes."]}}